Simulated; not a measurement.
{"formula": "Ca2RhF8", "space_group": "C2/m", "property": "a calculation that gave no result", "of": {"calculation": "magnetocrystalline anisotropy", "settings": {"functional": "r2SCAN", "self-consistent": false}}, "method": {"name": "magnetocrystalline anisotropy, for the crystal as relaxed in r²SCAN", "program": "dft"}, "notes": ["The remaining notes are on the crystal's structure and ground state.", "r²SCAN can choose the wrong magnetic order, or give one to a crystal that really has none."], "caution": "The crystal's structure or ground state is in some doubt; see the notes after the results.", "structure": {"cell": {"a": 9.57, "b": 7.263, "c": 4.509, "beta": 109.64}, "sites": [["Ca", "4i", 0.3434, 0, 0.6417], ["Rh", "2a", 0, 0, 0], ["F", "4i", 0.1217, 0, 0.7508], ["F", "4i", 0.4092, 0, 0.1916], ["F", "8j", 0.1341, 0.1813, 0.2617]], "relaxed_in": "r²SCAN", "starting_structure": "a calculated one from the Alexandria database"}, "ground_state": {"method": "r²SCAN", "program": "dft", "energy_above_hull_meV_per_atom": 0, "magnetic_order": "ferromagnetic", "kind_of_order_is_decided_in_this_method": false}, "notes_on_the_results": {"notes": ["The anisotropy is not settled, since second variation couldn't be solved, and self-consistent runs alone aren't made for an order of so low a symmetry. The finest k-mesh has 60 points, with a smearing of 0.05 eV.", "The remaining notes are on the crystal's structure and ground state.", "The magnetic order is undecided, since the lowest states are too close to rank with confidence.", "A distortion to a lower symmetry strains the crystal by up to 0.7% and shifts atoms by up to 0.04 Å, which is averaged out in the structure that is given.", "Without a U, the gap in r²SCAN of a compound with moments on an open d shell can be several times too narrow.", "The ground state leaves out spin–orbit coupling, which is strong on Rh, and can change or remove the moments, and with them the order and any gap."]}, "run_times": {"this_calculation": ["r²SCAN single point with force-theorem magnetic anisotropy, stopped by an error (22 atoms, 60 k-points, spin-polarised): 50 s on 16 vCPUs (AMD EPYC).", "r²SCAN single point (22 atoms, 60 k-points, spin-polarised): 33 s on 16 vCPUs (AMD EPYC).", "pymatgen, Ewald sums of magnetic dipoles: 1 s on 4 vCPUs (AMD EPYC).", "Together these used 22 vCPU-minutes."]}}